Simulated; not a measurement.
{"formula": "Sr2Ga2SiO7", "space_group": "P2_1", "property": "second-order optical susceptibility", "method": {"name": "r²SCAN perturbation theory to third order, for the electrons at low frequency with the ions held", "program": "The DFT code, with our own scripts for the figures over directions", "known_error": "In our tests on 17 crystals with gaps over 1.5 eV in r²SCAN, a main entry was typically 15% from the one measured with infrared light and at worst 3 times it, in NaNO₂, and small entries were far rougher."}, "notes": ["The response has local fields but no excitons, and keeps r²SCAN's own gap, which is about 4.2 eV on its k-mesh, though a mesh can miss the band edges.", "d is half of χ⁽²⁾, in Voigt's notation with x, y and z along a, b and c. Symmetry, and Kleinman's at low frequency, gives the entries that aren't listed, and all change sign in the inverted crystal.", "A powder's d is Kurtz and Perry's root mean square over orientations, which ignores phase matching. The largest d is a size, without its sign.", "Miller's ratio is the powder's d over the cube of the mean linear susceptibility.", "The remaining notes are on the crystal's structure and ground state.", "The gap in r²SCAN is typically 20 to 30% too narrow, by our tests."], "structure": {"cell": {"a": 5.315, "b": 7.971, "c": 7.98, "beta": 90.33}, "sites": [["Sr", "2a", -0.0002, 0, 0.4043], ["Sr", "2a", 0.0168, 0.3218, 0.0779], ["Ga", "2a", 0.4714, 0.5239, 0.893], ["Ga", "2a", 0.4982, 0.6654, 0.2556], ["Si", "2a", 0.4515, 0.8078, 0.6088], ["O", "2a", 0.194, 0.0238, 0.1134], ["O", "2a", 0.2477, 0.3069, 0.3954], ["O", "2a", 0.2985, 0.3342, 0.8189], ["O", "2a", 0.3015, 0.5823, 0.087], ["O", "2a", 0.3097, 0.7487, 0.433], ["O", "2a", 0.3195, 0.9904, 0.6499], ["O", "2a", 0.3288, 0.6826, 0.7486]], "relaxed_in": "r²SCAN", "starting_structure": "a guess, made by putting other elements into another crystal's structure, and relaxing or resizing it with learned potentials"}, "values": {"powder_d_pm_per_V": 0.23, "largest_d_with_pump_and_harmonic_polarised_alike_pm_per_V": 0.4, "light_polarised_for_that_d": "along b", "d_pm_per_V": {"d22": 0.4, "d16": 0.19, "d23": -0.13, "d14": 0.02}, "refractive_indices_for_light_polarised": {"at θ = 83° from z and φ = 0° from x": 1.72, "along b": 1.73, "at θ = 7° from z and φ = 180° from x": 1.73}, "miller_ratio_pm_per_V": 0.029}, "ground_state": {"method": "r²SCAN", "program": "dft", "energy_above_hull_meV_per_atom": 0, "magnetic_order": "none"}, "run_times": {"this_property": ["r²SCAN DFPT Raman tensors and χ⁽²⁾ with their ground state (24 atoms, 12 k-points, 45-point k-mesh for the density and further k-points of its own for the field's response): 76 s on 16 vCPUs (AMD EPYC)."]}}